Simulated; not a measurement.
{"formula": "CsMgCl3·6H2O", "space_group": "C2/c", "property": "spin–orbit splittings at the band edges", "method": {"name": "r²SCAN with spin–orbit coupling", "program": "dft", "known_error": "In our tests on 11 semiconductors with no atom heavier than tellurium, r²SCAN's split-off energies were typically 5% under the measured ones (in Carrier and Wei, arXiv:cond-mat/0403409), while its gaps are usually too narrow, and its spin splittings have had only one test against measurement (Sakano et al., arXiv:1205.3005)."}, "notes": ["The bands, and so the gap, were made self-consistent with spin–orbit coupling, with no atom moved.", "The crystal has an inversion, which with time reversal keeps every level twofold, so no band's spins are split.", "The remaining notes are on the crystal's structure and ground state.", "The gap in r²SCAN is typically 20 to 30% too narrow, by our tests."], "structure": {"cell": {"a": 9.462, "b": 9.666, "c": 13.523, "beta": 90.35}, "sites": [["Cs", "4e", 0, 0.4818, 0.25], ["Mg", "4a", 0, 0, 0], ["O", "8f", 0.0842, 0.1887, 0.9623], ["O", "8f", 0.0971, 0.0107, 0.137], ["O", "8f", 0.1805, 0.093, 0.4441], ["H", "8f", 0.0519, 0.2814, 0.9793], ["H", "8f", 0.1244, 0.0708, 0.6748], ["H", "8f", 0.1404, 0.1997, 0.9027], ["H", "8f", 0.146, 0.0891, 0.1669], ["H", "8f", 0.1962, 0.1426, 0.3825], ["H", "8f", 0.2262, 0.4295, 0.5298], ["Cl", "4b", 0, 0.5, 0], ["Cl", "8f", 0.2331, 0.2487, 0.7547]], "relaxed_in": "r²SCAN", "starting_structure": "a measured one from the Crystallography Open Database"}, "values": {"r²SCAN_gap_without_the_coupling_eV": 5.57, "r²SCAN_gap_with_the_coupling_eV": 5.53, "valence_top_at": "Γ", "conduction_bottom_at": "Γ", "valence_spin_splitting_meV": 0, "valence_spin_splitting_coefficient_α_eV_Å": 0, "conduction_spin_splitting_meV": 0, "conduction_spin_splitting_coefficient_α_eV_Å": 0}, "ground_state": {"method": "r²SCAN", "program": "dft", "energy_above_hull_meV_per_atom": 0, "magnetic_order": "none"}, "notes_on_the_results": {"notes": ["Without the coupling, neither edge is a threefold level that lies clear of the other bands, so no split-off energy is given.", "The remaining notes are on the crystal's structure and ground state.", "The crystal's relaxation began in space group P1 with 46 atoms in the primitive cell, and ended within 0.03 Å of the higher symmetry of space group C2/c."]}, "run_times": {"this_property": ["r²SCAN+SOC single point with band energies (46 atoms, 16 k-points, with a search for the band edges over many further k-points): 33 s on 16 vCPUs (AMD EPYC)."]}}